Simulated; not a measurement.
{"formula": "BaHgF6", "space_group": "R-3m", "property": "band gap", "method": {"name": "HSE06, without phonons or spin–orbit coupling, but for the values that name the coupling", "program": "dft", "known_error": "We have no test on such magnets, and in our tests on 44 magnetic insulators of 3d metals HSE06 missed the measured gap by 0.7 eV on average."}, "notes": ["Whether the gap is direct is judged in the zone of the magnetic cell, which is 4 times as large as the crystal's primitive cell and folds its bands.", "That is with the moments along c, and is only an estimate, since a magnet's band edges may be other states in the two methods.", "The remaining notes are on the crystal's structure and ground state.", "r²SCAN can choose the wrong magnetic order, or give one to a crystal that really has none."], "values": {"band_gap_eV": 2.46, "gap_type": "indirect", "least_direct_gap_eV": 2.49, "band_gap_with_spin_orbit_eV": 2.38, "sizes_of_the_largest_moments_within_atomic_spheres_μB": {"Hg": 0.59, "F": 0.23}}, "structure": {"cell": {"a": 7.605, "c": 7.449}, "sites": [["Ba", "3a", 0, 0, 0], ["Hg", "3b", 0, 0, 0.5], ["F", "18h", 0.1196, 0.8804, 0.6817]], "relaxed_in": "r²SCAN", "starting_structure": "a calculated one from the Alexandria database"}, "ground_state": {"method": "r²SCAN", "program": "dft", "energy_above_hull_meV_per_atom": 0, "band_gap_eV": 1.16, "band_gap_with_spin_orbit_eV": 1.08, "magnetic_order": "antiferromagnetic"}, "notes_on_the_results": {"notes": ["The gap with spin–orbit coupling is HSE06's, less the 0.08 eV that the coupling takes from the gap in r²SCAN on this structure."]}, "run_times": {"this_property": ["HSE06 single point with band energies (32 atoms, 16 k-points, bands at 2 k-points, spin-polarised): 77 s on 16 vCPUs (Intel Xeon)."]}}